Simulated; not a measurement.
{"formula": "K6MnS4", "space_group": "P6_3mc", "property": "magnetocrystalline anisotropy and orbital moments", "method": {"name": "r²SCAN with spin–orbit coupling, in the projected form, by second variation", "program": "dft", "known_error": "On insulators with first-row d³ or high-spin d⁵ ions in our tests, it missed the measured anisotropy by up to 0.35 meV per magnetic atom. On eight of those in the DFT code, second variation missed by up to 0.13 meV, which was half of that crystal's measured value, and gave the wrong sign for one with a tiny anisotropy. r²SCAN has no unique form for spins that can tilt. On 60 random magnets with small cells, in the DFT code but with older PAW data and coarser k-meshes, the spin–orbit part in its multicollinear form, which we trust less, differed from the projected form's by a median of 21%, and had the other sign for 6. In the projected form, second variation came within 10% of self-consistent runs for 56 of the 58 of those that had both."}, "notes": ["These values belong to the calculated collinear order, which may well not be the real one, and another order would have others.", "In the calculated order, spins are opposed in all of the Mn–Mn pairs at 6.82 Å and in none at 7.58 Å. The real crystal's pattern can be another.", "The anisotropy is for 0 K, and includes the dipolar energy. We haven't tested the orbital moments against measurements.", "An element's sites are numbered as they come in the structure.", "The remaining notes are on the crystal's structure and ground state.", "Without a U, the gap in r²SCAN+rVV10 of a compound with moments on an open d shell can be several times too narrow.", "r²SCAN+rVV10 can choose the wrong magnetic order, or give one to a crystal that really has none."], "caution": "Some of these results are doubtful; see the notes after them.", "structure": {"cell": {"a": 9.815, "c": 7.583}, "sites": [["K", "6c", 0.1467, 0.8533, 0], ["K", "6c", 0.4717, 0.5283, 0.3199], ["Mn", "2b", "1/3", "2/3", 0.704], ["S", "2b", "1/3", "2/3", 0.0272], ["S", "6c", 0.196, 0.804, 0.6048]], "relaxed_in": "r²SCAN+rVV10", "starting_structure": "a measured one from the Crystallography Open Database"}, "values": {"anisotropy_constant_MJ_per_m3": 0.0033, "anisotropy_energy_meV_per_magnetic_atom": 0.0065, "easy_axis": "c", "direction_is_clear_of_the_known_error": false, "orbital_moments_μB": {"spins along c": {"Mn": 0.006}, "spins along a": {"Mn": 0.005}}}, "ground_state": {"method": "r²SCAN+rVV10", "program": "dft", "energy_above_hull_meV_per_atom": 0, "magnetic_order": "antiferromagnetic"}, "notes_on_the_results": {"notes": ["Spin–orbit coupling is added to the collinear state by second variation. In r²SCAN the spin moments within atomic spheres are Mn ±4.20, S1 ±0.03, S2 ±0.03 μB. Without spin–orbit coupling, and on a rough k-mesh, the gap is about 2.0 eV.", "The easy axis comes out as c. Spins at right angles to it, along a, cost 0.0065 meV per magnetic atom more, so K = 0.0033 MJ/m³, to within about 0.0014 from the k-points and their smearing. K is less than semilocal functionals usually miss by in an insulator, so which direction is easier isn't settled.", "In meV per magnetic atom, the energy along a less that along c is made of +0.0011 from spin–orbit coupling in second variation and +0.0054 from the dipolar fields between the atoms (without a sample's shape). Half the change in each element's spin–orbit energy is K −0.0038, Mn +0.0006, S +0.0042. That splits what two elements cause together equally between them, and would add up to the first part if second order were exact.", "Orbital moments are means over a site's atoms, projected on orthogonalised (Löwdin) atomic orbitals, in second variation, and positive where parallel to the atom's spin.", "The elements' parts nearly cancel, so second variation may be far off a self-consistent result.", "The dipolar part is summed over the spin density of the run without spin–orbit coupling. It leaves out each atom's field on itself, taking an atom to be all the points that lie nearest to it. With touching spheres as the atoms, it would be +0.0065 meV per magnetic atom, in place of +0.0054.", "In its projected form, r²SCAN sees the spin density only along the direction that is being tested, so a tilt of the spins away from that direction has no exchange field.", "The finest k-mesh has 216 points, with a smearing of 0.05 eV. The directions are compared by their free energies at that smearing. The PAW data and the cutoff, of 528 eV, are the defaults of the DFT code."]}, "run_times": {"this_property": ["r²SCAN single point (22 atoms, 3×3×3 k-mesh, spin-polarised): 24 s on 8 vCPUs (Intel Xeon).", "NumPy and SciPy, dipolar sum over the spin density: 20 s on 8 vCPUs (Intel Xeon).", "r²SCAN single point with force-theorem magnetic anisotropy, continued from the converged state (22 atoms, 3×3×3 k-mesh, 6×6×6 k-mesh for the non-self-consistent bands, spin-polarised): 1.9 min on 8 vCPUs (Intel Xeon).", "Together these used 21 vCPU-minutes."]}}